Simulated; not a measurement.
{"formula": "Sr7GeN6", "space_group": "Pbcn", "property": "point defect", "of": {"defect": "La on Sr's site", "site": ["Sr", "8d", 0.205, 0.3914, 0.1228]}, "method": {"name": "HSE06 supercell at one k-point, with the atoms held where r²SCAN left them after a search in PBEsol, and corrected for its size", "program": "VASP 6.6.1, with our DFT code for the band gap and the permittivities, and pydefect 0.10.1 for the correction"}, "notes": ["Only the nearest neighbours are listed, so longer bonds may be left out.", "A shallow level's depth isn't the hybrid's own, since the model takes its mass and permittivity from the study in r²SCAN.", "The remaining notes are on the crystal's structure and ground state.", "The gap in r²SCAN is typically 20 to 30% too narrow, by our tests."], "caution": "Some of these results are doubtful; see the notes after them.", "structure": {"cell": {"a": 11.555, "b": 6.565, "c": 13.832}, "sites": [["Sr", "4c", 0, 0.0624, 0.25], ["Sr", "8d", 0.0383, 0.2367, 0.5211], ["Sr", "8d", 0.205, 0.3914, 0.1228], ["Sr", "8d", 0.2253, 0.3555, 0.8741], ["Ge", "4c", 0, 0.5725, 0.25], ["N", "8d", 0.0448, 0.4043, 0.3559], ["N", "8d", 0.1264, 0.2572, 0.7091], ["N", "8d", 0.1661, 0.0945, 0.9975]], "relaxed_in": "r²SCAN", "starting_structure": "a measured one from the Crystallography Open Database"}, "values": {"host_band_gap_eV": 2.15, "stable_charges": [1, 0], "transition_levels": [{"charges": "+1/0", "above_valence_band_eV": 2.14, "below_conduction_band_eV": 0.01, "kind": "shallow donor"}]}, "ground_state": {"method": "r²SCAN", "program": "our DFT code", "energy_above_hull_meV_per_atom": 0, "magnetic_order": "none"}, "notes_on_the_results": {"notes": ["Charges from +1 to −1 were calculated, in a supercell of 112 atoms whose images lie 13.1 Å apart. There, at one mean-value k-point, away from Γ, VASP relaxed twelve defect structures with PBEsol, and then, with r²SCAN, the best at each charge that the defect held. A relaxation stops, often at its first step in the second functional, once it is predicted to gain under 4 meV more in the first or 8 meV in the second, and that gain is counted. One that runs out of steps may have up to 50 meV left. The size correction (after Kumagai and Oba) uses a static permittivity of 17 to 20 by axis. Of three sites it is on the one that is lowest at a charge of +1, by 0.01 and 0.49 eV in PBEsol. Its other charges were started only there, and on another site its levels may differ. Of the four sites that Sr has, only three were calculated.", "VASP then ran HSE06 on two of the defect's structures and on the perfect cell, with the atoms held. Those are the states that were stable in r²SCAN or might become so, with any other spin that lay lowest in PBEsol but that neither of the two could hold, and the hybrid hasn't tested any other charge. The valence-band top is the perfect cell's highest level, moved by r²SCAN's step from its k-point to the true top, and the gap of 2.2 eV is HSE06's by our DFT code.", "As the Fermi level rises through the gap, the defect's charge goes from +1 to 0. (+1/0) is shallow: no deeper state of its electron was found, and a hydrogen-like model with a calculated band mass of 0.31 free-electron masses binds it by roughly 0.012 eV. No negative state was found to be stable in the gap.", "Counting from the valence-band top, the study from r²SCAN's energies, in the same gap, has (+1/0) shallow, about 0.012 eV from the conduction-band bottom by a hydrogen-like model.", "At a charge of +1, it has 5 N at 2.40 to 2.90 Å, where Sr had 5 N at 2.48 to 2.90 Å.", "In HSE06 some of the charge is in a band at a charge of 0, so that state is left out.", "Where La has a partly filled d or f shell, its levels are less sure, since its structures and spins come from semilocal functionals, and a hybrid too can misplace such a shell. At a charge of −1 the extra electrons spread widely from each of the search's usual starting structures that settled in PBEsol, whose conduction band lies too low. So four distorted starting structures were relaxed again at a k-point where that band lies 0.57 eV higher. None gave a settled structure with those electrons localised in the gap. A DX centre isn't ruled out.", "These further numbers aren't settled. A state at a charge of 0 isn't counted, since some of the charge is in a band. If it is counted, then by HSE06's own states, at +1 and 0, (+1/0) lies 0.26 eV inside the conduction band. The energy of so spread an electron depends on the cell. At its one k-point, the perfect crystal's lowest empty level lies 0.43 eV above the conduction-band bottom, and the electron gains up to 0.06 eV by exchange with itself."], "on_the_method": {"known_error": "Twenty donors' levels were 0.13 eV from measured ones on average, but the eight deeper than 0.1 eV were 0.3 off and the worst 1.2."}}, "run_times": {"this_property": ["Our DFT code, r²SCAN single point (56 atoms, 8 k-points): 30 s on 4 vCPUs (AMD EPYC).", "Our DFT code, HSE06 single point with band energies (56 atoms, 6 k-points, bands at 1 k-point): 3.9 min on 32 vCPUs (AMD EPYC).", "Our DFT code, r²SCAN single point with band energies (56 atoms, 45 k-points, bands at 4 k-points): 21 s on 16 vCPUs (AMD EPYC).", "Our DFT code, r²SCAN DFPT Γ-point phonons, permittivity and Born charges with their ground state (56 atoms, 16 k-points, further k-points of its own for the field's response): 6.5 min on 16 vCPUs (AMD EPYC).", "pydefect, finite-size charge corrections, 12 runs: 2 s each on 4 vCPUs (AMD EPYC), summing to 24 s.", "Its runs, timed or not, include those on the perfect crystal, and the semilocal search for the defect's structures."]}}